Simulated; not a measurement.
{"material": "HfPd₃ on InAlP₂(110)", "family": "metallic compounds on III–V and II–VI semiconductors", "design": {"semiconductor": "InAlP2", "face": "(110)", "contact": "HfPd3"}, "name": "HfPd₃ on InAlP₂(110)", "semiconductor": "InAlP2", "semiconductor_face": "(110)", "contact": "HfPd3", "contact_structure": "relaxed from COD 1523506", "contact_space_group": "P6_3/mmc", "spin": "none, so any magnetic order is left out", "terminating_element": null, "segregated_element": null, "method": "Periodic cells of alternating semiconductor and contact, each with two interfaces and its own orientation of the contact, which takes the strain. The learned potential PET-MAD chose each cell's endings and arrangement. Our DFT code then relaxed all but the semiconductor's middle in r²SCAN (PAW, 480 eV). A barrier joins r²SCAN's Fermi level to the bulk's HSE06 band edges through the electrostatic potential in that middle, with spin–orbit coupling in the valence edge. It and the interface energy are means of the cell's two interfaces. The interface energy is against the bulk semiconductor and the strained contact, whose strain energy is the learned potential's, at the chemical potentials given, which are in the middle of any range that is left free, and against the pure element for any added atoms. That with no reservoir has each cell at the potentials that favour it least, of those that the two crystals allow. A relaxation has settled once its forces are under 0.12 eV/Å and the next step promises under 0.03 eV, or once they are under 0.35 eV/Å and two steps have gained under 0.03 eV.", "check_against_measurements": {"summary": "This method failed its comparison with measurements on such contacts. Against 47 published barriers of cleanly laid contacts on III–V crystals, nearly all pure metals and two on an antimony-covered face, it was 0.30 eV off (root mean square), and 0.19 eV too low on average. The difference between two contacts on one crystal was 0.22 eV off, which is worse than the 0.17 eV of predicting none, though the difference between two semiconductors under one metal did beat that. These compounds, the ordered alloys and interface energies are unchecked. So these values are this method's, and aren't known to be a real contact's.", "properties": {}}, "notes": ["every interface is clean and at 0 K; the search lets the outer 3 to 4 Å of each crystal mix, which for a reactive metal can take up most or all of the contact, as that may be only 11 Å thick", "the search is short and can miss the lowest arrangement, and the barriers have no image lowering or band bending", "the k-mesh is shifted to leave out the zone's centre, so states at a band's very edge aren't sampled; a negative barrier means that the Fermi level lies in the band, and its size is rough", "VASP supplied the band edges' small steps from the k-mesh to the true extrema, and the spin–orbit shift", "InAlP₂ is an ordered crystal, which stands for the alloy with equal parts"], "electron_barrier_eV": 0.9, "hole_barrier_eV": 1.34, "hse06_band_gap_eV": 2.23, "interface_energy_J_per_m2": 0.96, "interface_energy_with_no_reservoir_J_per_m2": 1.62, "values_are": "means over the cells", "cells_without_a_result": 0, "barrier_standard_error_eV": 0.1, "barrier_standard_error_is": "from the 0.14 eV by which such a contact's cells usually scatter", "chemical_potentials_against_the_elements_eV": {"In": -0.73, "Al": -0.73, "P": -0.37, "Hf": -1.78, "Pd": -0.59}, "cells": [{"contact_face": "(0001)", "contact_strains_percent": [3.0, 1.3], "area_angstrom2": 114.2, "formula": "Al40Hf28In35P75Pd85", "electron_barrier_eV": 0.96, "hole_barrier_eV": 1.27, "interface_energy_J_per_m2": 0.98, "k_mesh": [6, 2, 1], "largest_force_eV_per_angstrom": 0.062, "relaxation_settled": true, "thickest_mixed_layer_angstrom": 0.2, "contact_atoms": 113, "contact_atoms_over_3.6_angstrom_from_the_semiconductors": 80, "structure_from_the_learned_potential": {"lattice_angstrom": [[0.0, 5.692, 0.0], [-20.059, 0.0, 0.0], [0.91, 2.804, 45.978]], "species": ["Pd", "Pd", "Pd", "Pd", "Pd", "Pd", "Pd", "Pd", "Pd", "Pd", "Pd", "Pd", "Hf", "Hf", "Hf", "Hf", "Hf", "Hf", "Hf", "Hf", "Pd", "Pd", "Pd", "Pd", "Pd", "Pd", "Pd", "Pd", "Pd", "Pd", "Pd", "Pd", "P", "P", "P", "P", "P", "Al", "Al", "Al", "Pd", "Al", "Al", "In", "In", "In", "In", "P", "P", "In", "P", "P", "P", "P", "P", "P", "P", "Al", "P", "Al", "Al", "Al", "Al", "In", "In", "In", "In", "In", "P", "P", "P", "P", "P", "Al", "P", "Al", "P", "Al", "P", "Al", "P", "Al", "P", "In", "In", "In", "In", "In", "P", "P", "P", "P", "P", "Al", "P", "Al", "P", "Al", "P", "Al", "P", "Al", "P", "In", "In", "In", "In", "In", "P", "P", "P", "P", "P", "Al", "P", "Al", "P", "Al", "P", "Al", "P", "Al", "P", "In", "In", "In", "In", "In", "P", "P", "P", "P", "P", "Al", "P", "Al", "P", "Al", "P", "Al", "P", "Al", "P", "P", "P", "P", "P", "P", "In", "In", "In", "In", "In", "Al", "Al", "Al", "Al", "Al", "P", "P", "P", "P", "P", "P", "P", "P", "P", "P", "In", "In", "In", "In", "In", "Al", "Al", "Al", "Al", "Al", "P", "P", "P", "P", "P", "Pd", "Pd", "Pd", "Pd", "Pd", "Pd", "Pd", "Pd", "Pd", "Pd", "Pd", "Pd", "Hf", "Hf", "Hf", "Hf", "Hf", "Hf", "Hf", "Hf", "Pd", "Pd", "Pd", "Pd", "Pd", "Pd", "Pd", "Pd", "Pd", "Pd", "Pd", "Pd", "Pd", "Pd", "Pd", "Pd", "Pd", "Pd", "Pd", "Pd", "Pd", "Pd", "Pd", "Pd", "Hf", "Hf", "Hf", "Hf", "Hf", "Hf", "Hf", "Hf", "Pd", "Pd", "Pd", "Pd", "Pd", "Pd", "Pd", "Pd", "Pd", "Pd", "Pd", "Pd", "Pd", "Pd", "Pd", "Pd", "Pd", "Pd", "Pd", "Pd", "Pd", "Pd", "Pd", "Pd", "Hf", "Hf", "Hf", "Hf"], "cartesian_positions_angstrom": [[-5.264, 3.232, -18.521], [-2.796, 4.563, -18.521], [-0.247, 0.397, -18.516], [-17.872, 4.662, -18.499], [-7.842, 4.723, -18.485], [-7.826, 1.833, -18.482], [-10.281, 0.452, -18.464], [-17.854, 1.811, -18.48], [-12.832, 1.977, -18.461], [-2.831, 1.797, -18.477], [-15.309, 3.295, -18.454], [-12.855, 4.761, -18.452], [-5.281, 0.382, -18.463], [-15.346, 0.442, -18.395], [-0.343, 3.207, -18.398], [-10.346, 3.341, -18.353], [-1.938, 0.278, -16.44], [-6.926, 3.269, -16.396], [-11.983, 0.631, -16.377], [-17.019, 3.21, -16.341], [-9.439, 1.901, -16.227], [-6.946, 0.321, -16.239], [-14.546, 1.964, -16.198], [-17.072, 0.295, -16.215], [-4.4, 4.602, -16.218], [-19.518, 4.652, -16.207], [-19.507, 1.808, -16.174], [-4.504, 1.784, -16.176], [-14.551, 4.768, -16.088], [-1.964, 3.17, -16.081], [-9.476, 4.729, -16.038], [-12.041, 3.502, -16.043], [-6.076, 1.458, -14.265], [-17.892, 1.542, -14.205], [-13.784, 1.019, -14.168], [-1.956, 1.54, -14.167], [-10.181, 1.071, -14.135], [-4.002, 5.836, -14.09], [-19.945, 5.874, -14.055], [-15.922, 5.674, -14.039], [-8.136, 2.935, -14.013], [-8.079, 5.574, -13.978], [-11.945, 5.048, -13.927], [-14.044, 2.68, -12.169], [-18.04, 2.914, -12.058], [-1.98, 3.0, -12.068], [-5.996, 2.916, -12.055], [-4.019, 4.499, -12.087], [-20.01, 4.51, -12.074], [-10.082, 2.658, -12.014], [-15.978, 4.358, -12.059], [-8.086, 4.378, -11.919], [-12.045, 4.19, -11.803], [-1.992, 1.36, -10.099], [-18.026, 1.306, -10.08], [-6.01, 1.304, -10.082], [-14.048, 1.252, -10.057], [-3.991, 5.734, -10.047], [-10.03, 1.211, -9.971], [-16.034, 5.655, -10.041], [-20.046, 5.739, -10.036], [-8.006, 5.681, -9.942], [-12.056, 5.654, -9.934], [-14.071, 2.818, -8.045], [-18.058, 2.837, -8.036], [-5.98, 2.833, -8.034], [-1.995, 2.854, -8.029], [-10.027, 2.842, -8.017], [-3.997, 4.421, -8.05], [-20.053, 4.417, -8.044], [-16.057, 4.392, -8.028], [-7.997, 4.363, -7.988], [-12.052, 4.355, -7.975], [-16.047, 0.0, -6.018], [-18.053, 1.294, -6.018], [-12.035, 0.0, -6.018], [-14.041, 1.294, -6.018], [-8.024, 0.0, -6.018], [-10.03, 1.294, -6.018], [-4.012, 0.0, -6.018], [-6.018, 1.294, -6.018], [-20.059, 0.0, -6.018], [-2.006, 1.294, -6.018], [-18.053, 2.846, -4.012], [-14.041, 2.846, -4.012], [-10.03, 2.846, -4.012], [-6.018, 2.846, -4.012], [-2.006, 2.846, -4.012], [-16.047, 4.398, -4.012], [-12.035, 4.398, -4.012], [-8.024, 4.398, -4.012], [-4.012, 4.398, -4.012], [-20.059, 4.398, -4.012], [-16.047, 0.0, -2.006], [-18.053, 1.294, -2.006], [-12.035, 0.0, -2.006], [-14.041, 1.294, -2.006], [-8.024, 0.0, -2.006], [-10.03, 1.294, -2.006], [-4.012, 0.0, -2.006], [-6.018, 1.294, -2.006], [-20.059, 0.0, -2.006], [-2.006, 1.294, -2.006], [-18.053, 2.846, 0.0], [-14.041, 2.846, 0.0], [-10.03, 2.846, 0.0], [-6.018, 2.846, 0.0], [-2.006, 2.846, 0.0], [-16.047, 4.398, 0.0], [-12.035, 4.398, 0.0], [-8.024, 4.398, 0.0], [-4.012, 4.398, 0.0], [-20.059, 4.398, 0.0], [-16.047, 0.0, 2.006], [-18.053, 1.294, 2.006], [-12.035, 0.0, 2.006], [-14.041, 1.294, 2.006], [-8.024, 0.0, 2.006], [-10.03, 1.294, 2.006], [-4.012, 0.0, 2.006], [-6.018, 1.294, 2.006], [-20.059, 0.0, 2.006], [-2.006, 1.294, 2.006], [-18.053, 2.846, 4.012], [-14.041, 2.846, 4.012], [-10.03, 2.846, 4.012], [-6.018, 2.846, 4.012], [-2.006, 2.846, 4.012], [-16.047, 4.398, 4.012], [-12.035, 4.398, 4.012], [-8.024, 4.398, 4.012], [-4.012, 4.398, 4.012], [-20.059, 4.398, 4.012], [-16.047, 0.0, 6.018], [-18.053, 1.294, 6.018], [-12.035, 0.0, 6.018], [-14.041, 1.294, 6.018], [-8.024, 0.0, 6.018], [-10.03, 1.294, 6.018], [-4.012, 0.0, 6.018], [-6.018, 1.294, 6.018], [-20.059, 0.0, 6.018], [-2.006, 1.294, 6.018], [-16.058, 4.354, 7.973], [-12.022, 4.376, 8.007], [-0.016, 4.384, 8.02], [-4.017, 4.412, 8.037], [-8.025, 4.416, 8.043], [-6.023, 2.855, 8.027], [-14.034, 2.83, 8.031], [-2.02, 2.834, 8.036], [-10.016, 2.832, 8.037], [-18.078, 2.82, 8.046], [-16.062, 5.653, 9.934], [-12.038, 5.653, 9.997], [-4.023, 5.735, 10.024], [-20.06, 5.646, 10.029], [-8.032, 5.733, 10.036], [-14.04, 1.217, 10.001], [-18.07, 1.235, 10.042], [-1.998, 1.293, 10.07], [-10.048, 1.3, 10.08], [-6.029, 1.353, 10.088], [-16.055, 4.157, 11.777], [-12.102, 4.333, 11.986], [-20.008, 4.336, 12.037], [-3.997, 4.488, 12.049], [-8.072, 4.494, 12.072], [-6.035, 2.993, 12.056], [-2.017, 2.9, 12.046], [-14.042, 2.668, 12.07], [-10.042, 2.895, 12.072], [-18.063, 2.665, 12.146], [-15.979, 5.044, 13.884], [-12.184, 5.61, 13.969], [-19.972, 5.655, 14.015], [-3.973, 5.85, 14.022], [-8.136, 5.854, 14.061], [-14.267, 1.079, 14.089], [-6.045, 1.51, 14.14], [-17.832, 1.001, 14.138], [-1.91, 1.508, 14.179], [-10.19, 1.499, 14.212], [-16.111, 3.488, 15.994], [-13.582, 4.734, 16.036], [-6.07, 3.13, 16.044], [-18.638, 4.725, 16.062], [-3.552, 1.764, 16.125], [-8.598, 1.733, 16.153], [-8.516, 4.552, 16.159], [-11.051, 0.257, 16.156], [-3.567, 4.605, 16.163], [-18.639, 1.924, 16.157], [-1.11, 0.244, 16.168], [-13.515, 1.898, 16.172], [-11.075, 3.196, 16.308], [-1.054, 3.166, 16.303], [-16.08, 0.602, 16.352], [-6.054, 0.233, 16.401], [-14.434, 3.312, 18.324], [-4.453, 3.159, 18.351], [-19.442, 0.397, 18.349], [-9.391, 0.334, 18.412], [-16.946, 4.722, 18.416], [-11.922, 1.791, 18.422], [-19.404, 3.247, 18.415], [-6.944, 1.757, 18.441], [-1.899, 1.759, 18.429], [-16.925, 1.944, 18.426], [-9.406, 3.191, 18.449], [-11.935, 4.682, 18.439], [-14.382, 0.433, 18.439], [-1.916, 4.612, 18.451], [-6.917, 4.515, 18.472], [-4.355, 0.348, 18.465], [-8.577, 1.782, 20.719], [-3.559, 4.602, 20.693], [-18.586, 1.8, 20.679], [-13.581, 4.668, 20.692], [-6.055, 3.169, 20.717], [-1.03, 0.355, 20.682], [-16.07, 3.268, 20.694], [-11.072, 0.402, 20.7], [-3.55, 1.778, 20.703], [-18.595, 4.654, 20.678], [-13.58, 1.841, 20.695], [-8.569, 4.634, 20.714], [-6.062, 0.344, 20.745], [-1.033, 3.198, 20.727], [-16.082, 0.412, 20.727], [-11.086, 3.243, 20.742], [-7.734, 3.224, 22.99], [-2.703, 0.349, 22.941], [-17.746, 3.222, 22.958], [-12.743, 0.406, 22.974], [-5.212, 4.607, 22.962], [-0.183, 1.755, 22.956], [-15.228, 4.643, 22.968], [-10.229, 1.802, 22.978], [-5.207, 1.799, 22.978], [-0.182, 4.641, 22.946], [-15.233, 1.836, 22.965], [-10.231, 4.686, 22.976], [-2.725, 3.197, 22.955], [-17.769, 0.377, 22.951], [-12.765, 3.248, 22.98], [-7.753, 0.375, 22.981], [-6.052, 3.23, 25.239], [-1.027, 0.319, 25.211], [-16.076, 3.219, 25.239], [-11.066, 0.42, 25.248], [-3.54, 1.779, 25.216], [-18.585, 4.637, 25.217], [-13.59, 1.822, 25.254], [-8.582, 4.671, 25.252], [-8.577, 1.805, 25.252], [-3.549, 4.613, 25.21], [-18.596, 1.77, 25.228], [-13.579, 4.66, 25.254], [-6.067, 0.378, 25.206], [-1.036, 3.186, 25.186], [-16.08, 0.371, 25.2], [-11.078, 3.258, 25.222]]}, "structure_relaxed_in_r2scan": {"lattice_angstrom": [[0.0, 5.692, 0.0], [-20.059, 0.0, 0.0], [0.914, 2.799, 45.988]], "species": ["Pd", "Pd", "Pd", "Pd", "Pd", "Pd", "Pd", "Pd", "Pd", "Pd", "Pd", "Pd", "Hf", "Hf", "Hf", "Hf", "Hf", "Hf", "Hf", "Hf", "Pd", "Pd", "Pd", "Pd", "Pd", "Pd", "Pd", "Pd", "Pd", "Pd", "Pd", "Pd", "P", "P", "P", "P", "P", "Al", "Al", "Al", "Pd", "Al", "Al", "In", "In", "In", "In", "P", "P", "In", "P", "P", "P", "P", "P", "P", "P", "Al", "P", "Al", "Al", "Al", "Al", "In", "In", "In", "In", "In", "P", "P", "P", "P", "P", "Al", "P", "Al", "P", "Al", "P", "Al", "P", "Al", "P", "In", "In", "In", "In", "In", "P", "P", "P", "P", "P", "Al", "P", "Al", "P", "Al", "P", "Al", "P", "Al", "P", "In", "In", "In", "In", "In", "P", "P", "P", "P", "P", "Al", "P", "Al", "P", "Al", "P", "Al", "P", "Al", "P", "In", "In", "In", "In", "In", "P", "P", "P", "P", "P", "Al", "P", "Al", "P", "Al", "P", "Al", "P", "Al", "P", "P", "P", "P", "P", "P", "In", "In", "In", "In", "In", "Al", "Al", "Al", "Al", "Al", "P", "P", "P", "P", "P", "P", "P", "P", "P", "P", "In", "In", "In", "In", "In", "Al", "Al", "Al", "Al", "Al", "P", "P", "P", "P", "P", "Pd", "Pd", "Pd", "Pd", "Pd", "Pd", "Pd", "Pd", "Pd", "Pd", "Pd", "Pd", "Hf", "Hf", "Hf", "Hf", "Hf", "Hf", "Hf", "Hf", "Pd", "Pd", "Pd", "Pd", "Pd", "Pd", "Pd", "Pd", "Pd", "Pd", "Pd", "Pd", "Pd", "Pd", "Pd", "Pd", "Pd", "Pd", "Pd", "Pd", "Pd", "Pd", "Pd", "Pd", "Hf", "Hf", "Hf", "Hf", "Hf", "Hf", "Hf", "Hf", "Pd", "Pd", "Pd", "Pd", "Pd", "Pd", "Pd", "Pd", "Pd", "Pd", "Pd", "Pd", "Pd", "Pd", "Pd", "Pd", "Pd", "Pd", "Pd", "Pd", "Pd", "Pd", "Pd", "Pd", "Hf", "Hf", "Hf", "Hf"], "cartesian_positions_angstrom": [[-5.266, 3.226, -18.53], [-2.791, 4.564, -18.538], [-0.261, 0.389, -18.545], [-17.868, 4.683, -18.513], [-7.842, 4.731, -18.48], [-7.829, 1.818, -18.471], [-10.29, 0.457, -18.473], [-17.866, 1.806, -18.482], [-12.847, 1.992, -18.472], [-2.819, 1.807, -18.482], [-15.323, 3.306, -18.441], [-12.861, 4.757, -18.463], [-5.251, 0.38, -18.433], [-15.338, 0.461, -18.382], [-0.314, 3.207, -18.401], [-10.337, 3.328, -18.341], [-1.953, 0.244, -16.417], [-6.912, 3.254, -16.381], [-12.021, 0.624, -16.394], [-17.086, 3.214, -16.3], [-9.442, 1.87, -16.206], [-6.941, 0.305, -16.221], [-14.508, 1.989, -16.18], [-17.08, 0.307, -16.218], [-4.397, 4.578, -16.252], [-19.515, 4.668, -16.265], [-19.544, 1.794, -16.195], [-4.486, 1.77, -16.196], [-14.574, 4.777, -16.126], [-1.951, 3.164, -16.074], [-9.475, 4.709, -16.106], [-12.032, 3.51, -16.059], [-6.083, 1.469, -14.242], [-17.882, 1.504, -14.179], [-13.805, 1.006, -14.148], [-1.928, 1.502, -14.164], [-10.186, 1.09, -14.091], [-4.027, 5.805, -14.128], [-19.93, 5.791, -14.078], [-15.942, 5.649, -14.04], [-8.133, 3.018, -14.014], [-8.096, 5.598, -13.998], [-11.928, 5.038, -13.946], [-14.05, 2.669, -12.167], [-18.055, 2.91, -12.063], [-1.985, 2.975, -12.088], [-6.014, 2.957, -12.052], [-4.013, 4.502, -12.101], [-20.027, 4.503, -12.059], [-10.08, 2.683, -12.016], [-15.985, 4.343, -12.052], [-8.098, 4.419, -11.918], [-12.061, 4.201, -11.818], [-2.001, 1.359, -10.096], [-18.032, 1.304, -10.08], [-6.019, 1.318, -10.09], [-14.051, 1.25, -10.047], [-4.001, 5.732, -10.06], [-10.031, 1.231, -9.968], [-16.038, 5.649, -10.047], [-20.052, 5.736, -10.037], [-8.013, 5.692, -9.942], [-12.053, 5.658, -9.948], [-14.066, 2.82, -8.048], [-18.058, 2.834, -8.045], [-5.986, 2.836, -8.042], [-2.003, 2.854, -8.037], [-10.03, 2.85, -8.017], [-4.003, 4.423, -8.047], [-20.057, 4.412, -8.036], [-16.057, 4.388, -8.021], [-8.002, 4.369, -7.984], [-12.053, 4.361, -7.975], [-16.047, 0.0, -6.018], [-18.053, 1.294, -6.018], [-12.035, 0.0, -6.018], [-14.041, 1.294, -6.018], [-8.024, 0.0, -6.018], [-10.03, 1.294, -6.018], [-4.012, 0.0, -6.018], [-6.018, 1.294, -6.018], [-20.059, 0.0, -6.018], [-2.006, 1.294, -6.018], [-18.053, 2.846, -4.012], [-14.041, 2.846, -4.012], [-10.03, 2.846, -4.012], [-6.018, 2.846, -4.012], [-2.006, 2.846, -4.012], [-16.047, 4.398, -4.012], [-12.035, 4.398, -4.012], [-8.024, 4.398, -4.012], [-4.012, 4.398, -4.012], [-20.059, 4.398, -4.012], [-16.047, 0.0, -2.006], [-18.053, 1.294, -2.006], [-12.035, 0.0, -2.006], [-14.041, 1.294, -2.006], [-8.024, 0.0, -2.006], [-10.03, 1.294, -2.006], [-4.012, 0.0, -2.006], [-6.018, 1.294, -2.006], [-20.059, 0.0, -2.006], [-2.006, 1.294, -2.006], [-18.053, 2.846, 0.0], [-14.041, 2.846, 0.0], [-10.03, 2.846, 0.0], [-6.018, 2.846, 0.0], [-2.006, 2.846, 0.0], [-16.047, 4.398, 0.0], [-12.035, 4.398, 0.0], [-8.024, 4.398, 0.0], [-4.012, 4.398, 0.0], [-20.059, 4.398, 0.0], [-16.047, 0.0, 2.006], [-18.053, 1.294, 2.006], [-12.035, 0.0, 2.006], [-14.041, 1.294, 2.006], [-8.024, 0.0, 2.006], [-10.03, 1.294, 2.006], [-4.012, 0.0, 2.006], [-6.018, 1.294, 2.006], [-20.059, 0.0, 2.006], [-2.006, 1.294, 2.006], [-18.053, 2.846, 4.012], [-14.041, 2.846, 4.012], [-10.03, 2.846, 4.012], [-6.018, 2.846, 4.012], [-2.006, 2.846, 4.012], [-16.047, 4.398, 4.012], [-12.035, 4.398, 4.012], [-8.024, 4.398, 4.012], [-4.012, 4.398, 4.012], [-20.059, 4.398, 4.012], [-16.047, 0.0, 6.018], [-18.053, 1.294, 6.018], [-12.035, 0.0, 6.018], [-14.041, 1.294, 6.018], [-8.024, 0.0, 6.018], [-10.03, 1.294, 6.018], [-4.012, 0.0, 6.018], [-6.018, 1.294, 6.018], [-20.059, 0.0, 6.018], [-2.006, 1.294, 6.018], [-16.061, 4.356, 7.972], [-12.024, 4.375, 8.001], [-0.016, 4.379, 8.012], [-4.02, 4.407, 8.03], [-8.03, 4.414, 8.04], [-6.027, 2.854, 8.034], [-14.038, 2.836, 8.029], [-2.019, 2.832, 8.042], [-10.019, 2.831, 8.044], [-18.077, 2.821, 8.047], [-16.062, 5.652, 9.949], [-12.046, 5.663, 9.999], [-4.027, 5.732, 10.026], [-20.061, 5.639, 10.034], [-8.036, 5.729, 10.048], [-14.047, 1.231, 9.991], [-18.072, 1.234, 10.032], [-2.0, 1.29, 10.066], [-10.051, 1.306, 10.086], [-6.035, 1.356, 10.088], [-16.066, 4.164, 11.79], [-12.113, 4.355, 11.983], [-20.01, 4.321, 12.03], [-4.01, 4.484, 12.038], [-8.068, 4.506, 12.088], [-6.041, 2.976, 12.078], [-2.029, 2.901, 12.04], [-14.046, 2.68, 12.061], [-10.05, 2.927, 12.062], [-18.063, 2.655, 12.144], [-15.938, 5.034, 13.899], [-12.178, 5.608, 13.985], [-19.988, 5.627, 14.015], [-3.94, 5.775, 14.046], [-8.142, 5.816, 14.114], [-14.248, 1.087, 14.048], [-5.997, 1.483, 14.142], [-17.848, 0.983, 14.12], [-1.885, 1.479, 14.147], [-10.18, 1.529, 14.205], [-16.095, 3.491, 16.016], [-13.57, 4.722, 16.072], [-6.054, 3.124, 16.045], [-18.655, 4.74, 16.095], [-3.582, 1.751, 16.146], [-8.576, 1.724, 16.173], [-8.522, 4.531, 16.202], [-11.047, 0.264, 16.151], [-3.555, 4.619, 16.219], [-18.592, 1.956, 16.141], [-1.115, 0.255, 16.171], [-13.531, 1.873, 16.166], [-11.07, 3.191, 16.272], [-1.109, 3.173, 16.253], [-16.106, 0.597, 16.353], [-6.06, 0.193, 16.373], [-14.426, 3.309, 18.308], [-4.422, 3.154, 18.351], [-19.429, 0.418, 18.334], [-9.366, 0.331, 18.389], [-16.949, 4.721, 18.418], [-11.926, 1.78, 18.412], [-19.416, 3.26, 18.395], [-6.933, 1.76, 18.437], [-1.909, 1.753, 18.425], [-16.933, 1.957, 18.431], [-9.407, 3.184, 18.456], [-11.938, 4.692, 18.425], [-14.394, 0.436, 18.456], [-1.912, 4.631, 18.459], [-6.91, 4.511, 18.486], [-4.367, 0.336, 18.489], [-8.571, 1.78, 20.712], [-3.553, 4.613, 20.711], [-18.591, 1.82, 20.672], [-13.572, 4.672, 20.692], [-6.056, 3.169, 20.718], [-1.035, 0.364, 20.68], [-16.067, 3.274, 20.689], [-11.072, 0.398, 20.687], [-3.549, 1.781, 20.71], [-18.602, 4.663, 20.664], [-13.568, 1.845, 20.699], [-8.569, 4.627, 20.717], [-6.057, 0.343, 20.746], [-1.041, 3.202, 20.717], [-16.079, 0.42, 20.72], [-11.082, 3.24, 20.738], [-7.735, 3.216, 22.998], [-2.701, 0.349, 22.955], [-17.747, 3.228, 22.953], [-12.747, 0.405, 22.975], [-5.205, 4.594, 22.976], [-0.178, 1.752, 22.95], [-15.22, 4.642, 22.969], [-10.22, 1.792, 22.979], [-5.202, 1.807, 22.983], [-0.174, 4.655, 22.945], [-15.225, 1.849, 22.967], [-10.224, 4.695, 22.978], [-2.728, 3.198, 22.965], [-17.769, 0.379, 22.94], [-12.769, 3.249, 22.991], [-7.76, 0.374, 22.984], [-6.056, 3.223, 25.261], [-1.026, 0.324, 25.219], [-16.08, 3.226, 25.243], [-11.07, 0.42, 25.255], [-3.543, 1.774, 25.223], [-18.581, 4.643, 25.213], [-13.596, 1.825, 25.269], [-8.576, 4.664, 25.26], [-8.575, 1.802, 25.263], [-3.547, 4.613, 25.226], [-18.588, 1.782, 25.215], [-13.583, 4.674, 25.264], [-6.066, 0.373, 25.211], [-1.027, 3.191, 25.187], [-16.09, 0.373, 25.208], [-11.078, 3.26, 25.227]]}}, {"contact_face": "(10-11)", "contact_strains_percent": [1.3, -3.9], "area_angstrom2": 114.2, "formula": "Al40Hf26In35P75Pd90", "electron_barrier_eV": 0.83, "hole_barrier_eV": 1.4, "interface_energy_J_per_m2": 0.95, "k_mesh": [6, 2, 1], "largest_force_eV_per_angstrom": 0.104, "relaxation_settled": true, "thickest_mixed_layer_angstrom": 1.3, "contact_atoms": 116, "contact_atoms_over_3.6_angstrom_from_the_semiconductors": 76, "structure_from_the_learned_potential": {"lattice_angstrom": [[0.0, 5.692, 0.0], [-20.059, 0.0, 0.0], [4.339, 0.055, 45.415]], "species": ["Pd", "Hf", "Hf", "Pd", "Pd", "Pd", "Pd", "Pd", "Hf", "Hf", "Pd", "Pd", "Pd", "Hf", "Hf", "Pd", "Pd", "Pd", "Pd", "Hf", "Hf", "Pd", "Pd", "Pd", "Pd", "Pd", "Pd", "Pd", "Pd", "Pd", "Pd", "Pd", "P", "P", "Al", "Al", "P", "Al", "P", "Pd", "P", "Pd", "Al", "Al", "In", "In", "In", "P", "P", "P", "In", "P", "In", "P", "P", "P", "P", "Al", "P", "Al", "P", "Al", "Al", "Al", "In", "In", "In", "In", "In", "P", "P", "P", "P", "P", "Al", "P", "Al", "P", "Al", "P", "Al", "P", "Al", "P", "In", "In", "In", "In", "In", "P", "P", "P", "P", "P", "Al", "P", "Al", "P", "Al", "P", "Al", "P", "Al", "P", "In", "In", "In", "In", "In", "P", "P", "P", "P", "P", "Al", "P", "Al", "P", "Al", "P", "Al", "P", "Al", "P", "In", "In", "In", "In", "In", "P", "P", "P", "P", "P", "Al", "P", "Al", "P", "Al", "P", "Al", "P", "Al", "P", "P", "P", "P", "P", "P", "In", "In", "In", "In", "In", "Al", "Al", "Al", "P", "Al", "Al", "P", "P", "P", "P", "P", "In", "P", "In", "P", "P", "P", "In", "In", "In", "Pd", "Al", "Al", "P", "P", "Pd", "Al", "P", "Al", "Al", "P", "P", "Pd", "Pd", "Pd", "Pd", "Pd", "Pd", "Hf", "Pd", "Pd", "Pd", "Pd", "Pd", "Hf", "Pd", "Pd", "Pd", "Pd", "Hf", "Hf", "Pd", "Pd", "Hf", "Pd", "Pd", "Pd", "Pd", "Pd", "Hf", "Pd", "Pd", "Hf", "Hf", "Pd", "Pd", "Pd", "Pd", "Hf", "Hf", "Pd", "Pd", "Pd", "Pd", "Pd", "Pd", "Pd", "Pd", "Pd", "Pd", "Pd", "Pd", "Hf", "Hf", "Pd", "Pd", "Pd", "Pd", "Hf", "Hf", "Pd", "Pd", "Hf", "Hf", "Pd", "Pd", "Pd", "Pd", "Pd", "Pd", "Hf", "Hf", "Pd", "Pd", "Pd", "Pd", "Pd", "Pd", "Pd", "Pd", "Pd", "Pd"], "cartesian_positions_angstrom": [[-6.712, 2.078, -18.804], [-6.699, 4.916, -18.737], [-16.753, 2.183, -18.705], [-16.726, 4.996, -18.735], [-9.075, 3.487, -18.397], [-9.081, 0.648, -18.388], [-19.084, 0.743, -18.417], [-19.074, 3.592, -18.404], [-3.993, 2.132, -18.383], [-14.024, 4.949, -18.274], [-4.004, 4.972, -18.388], [-14.078, 2.161, -18.318], [-1.333, 2.182, -18.029], [-1.351, 5.03, -17.962], [-11.408, 2.082, -17.881], [-11.375, 4.925, -17.854], [-15.679, 0.78, -16.56], [-5.584, 0.595, -16.592], [-5.617, 3.486, -16.542], [-7.89, 2.009, -16.367], [-17.996, 5.026, -16.355], [-7.968, 4.884, -16.286], [-18.038, 2.231, -16.218], [-15.668, 3.653, -16.188], [-2.941, 3.628, -16.18], [-2.957, 0.698, -16.105], [-12.979, 3.452, -16.029], [-13.017, 0.64, -16.019], [-0.265, 0.841, -15.858], [-10.245, 3.487, -15.776], [-0.241, 3.643, -15.816], [-10.267, 0.594, -15.719], [-14.491, 2.023, -14.766], [-1.868, 2.198, -14.636], [-4.497, 4.927, -14.526], [-11.813, 4.915, -14.344], [-6.239, 0.957, -14.33], [-15.855, 5.486, -14.235], [-18.017, 1.018, -14.164], [-4.365, 2.339, -14.123], [-9.495, 2.087, -14.066], [-7.238, 3.274, -14.106], [-19.881, 5.159, -13.936], [-8.376, 5.632, -13.905], [-14.07, 2.758, -12.261], [-17.985, 2.748, -12.187], [-2.092, 2.788, -12.108], [-16.004, 4.391, -12.102], [-3.933, 4.544, -12.106], [-12.116, 4.416, -12.046], [-5.86, 2.936, -11.848], [-8.052, 4.437, -11.87], [-10.099, 2.942, -11.782], [-20.055, 4.234, -11.849], [-14.064, 1.303, -10.143], [-18.01, 1.285, -10.09], [-1.974, 1.277, -10.072], [-16.036, 5.654, -10.069], [-5.985, 1.307, -9.975], [-12.096, 5.69, -10.032], [-10.067, 1.248, -9.955], [-3.978, 5.705, -10.028], [-20.012, 5.69, -9.983], [-8.002, 5.753, -9.932], [-14.064, 2.814, -8.06], [-18.033, 2.831, -8.047], [-1.984, 2.835, -8.04], [-10.058, 2.866, -7.983], [-5.993, 2.878, -7.977], [-16.037, 4.398, -8.044], [-12.072, 4.392, -8.038], [-3.983, 4.401, -8.034], [-20.038, 4.389, -8.006], [-8.024, 4.387, -7.997], [-16.047, 0.0, -6.018], [-18.053, 1.294, -6.018], [-12.035, 0.0, -6.018], [-14.041, 1.294, -6.018], [-8.024, 0.0, -6.018], [-10.03, 1.294, -6.018], [-4.012, 0.0, -6.018], [-6.018, 1.294, -6.018], [-20.059, 0.0, -6.018], [-2.006, 1.294, -6.018], [-18.053, 2.846, -4.012], [-14.041, 2.846, -4.012], [-10.03, 2.846, -4.012], [-6.018, 2.846, -4.012], [-2.006, 2.846, -4.012], [-16.047, 4.398, -4.012], [-12.035, 4.398, -4.012], [-8.024, 4.398, -4.012], [-4.012, 4.398, -4.012], [-20.059, 4.398, -4.012], [-16.047, 0.0, -2.006], [-18.053, 1.294, -2.006], [-12.035, 0.0, -2.006], [-14.041, 1.294, -2.006], [-8.024, 0.0, -2.006], [-10.03, 1.294, -2.006], [-4.012, 0.0, -2.006], [-6.018, 1.294, -2.006], [-20.059, 0.0, -2.006], [-2.006, 1.294, -2.006], [-18.053, 2.846, 0.0], [-14.041, 2.846, 0.0], [-10.03, 2.846, 0.0], [-6.018, 2.846, 0.0], [-2.006, 2.846, 0.0], [-16.047, 4.398, 0.0], [-12.035, 4.398, 0.0], [-8.024, 4.398, 0.0], [-4.012, 4.398, 0.0], [-20.059, 4.398, 0.0], [-16.047, 0.0, 2.006], [-18.053, 1.294, 2.006], [-12.035, 0.0, 2.006], [-14.041, 1.294, 2.006], [-8.024, 0.0, 2.006], [-10.03, 1.294, 2.006], [-4.012, 0.0, 2.006], [-6.018, 1.294, 2.006], [-20.059, 0.0, 2.006], [-2.006, 1.294, 2.006], [-18.053, 2.846, 4.012], [-14.041, 2.846, 4.012], [-10.03, 2.846, 4.012], [-6.018, 2.846, 4.012], [-2.006, 2.846, 4.012], [-16.047, 4.398, 4.012], [-12.035, 4.398, 4.012], [-8.024, 4.398, 4.012], [-4.012, 4.398, 4.012], [-20.059, 4.398, 4.012], [-16.047, 0.0, 6.018], [-18.053, 1.294, 6.018], [-12.035, 0.0, 6.018], [-14.041, 1.294, 6.018], [-8.024, 0.0, 6.018], [-10.03, 1.294, 6.018], [-4.012, 0.0, 6.018], [-6.018, 1.294, 6.018], [-20.059, 0.0, 6.018], [-2.006, 1.294, 6.018], [-8.045, 4.368, 7.984], [-0.017, 4.395, 8.003], [-4.011, 4.401, 8.032], [-16.017, 4.391, 8.034], [-12.051, 4.389, 8.039], [-18.044, 2.874, 7.987], [-2.028, 2.844, 8.028], [-6.021, 2.84, 8.03], [-10.054, 2.821, 8.048], [-14.03, 2.81, 8.062], [-8.073, 5.65, 9.964], [-0.048, 5.759, 9.944], [-3.997, 5.683, 10.043], [-18.03, 1.248, 9.951], [-16.002, 5.695, 10.025], [-12.056, 5.648, 10.056], [-6.037, 1.214, 9.999], [-10.076, 1.256, 10.071], [-2.033, 1.365, 10.1], [-14.027, 1.302, 10.145], [-8.056, 4.167, 11.81], [-18.003, 2.919, 11.795], [-20.024, 4.441, 11.882], [-5.955, 2.733, 12.011], [-15.989, 4.41, 12.03], [-4.124, 4.483, 12.117], [-12.08, 4.39, 12.089], [-1.98, 2.886, 12.178], [-10.121, 2.719, 12.166], [-14.028, 2.773, 12.255], [-5.563, 0.339, 13.459], [-8.028, 5.203, 13.865], [-19.674, 5.615, 13.904], [-18.566, 2.072, 14.063], [-9.983, 1.006, 14.14], [-3.623, 2.39, 14.215], [-12.181, 5.525, 14.203], [-1.784, 0.9, 14.306], [-16.27, 4.958, 14.321], [-3.544, 4.968, 14.604], [-6.153, 2.261, 14.668], [-13.586, 2.051, 14.753], [-17.807, 0.612, 15.709], [-17.844, 3.543, 15.732], [-7.782, 3.671, 15.817], [-7.761, 0.852, 15.881], [-15.074, 0.687, 16.004], [-15.107, 3.5, 16.017], [-0.187, 2.147, 16.112], [-12.416, 3.691, 16.16], [-10.051, 2.263, 16.188], [-5.079, 0.78, 16.241], [-5.086, 3.684, 16.234], [-0.085, 4.942, 16.224], [-10.082, 5.052, 16.314], [-2.42, 3.559, 16.557], [-12.409, 0.815, 16.529], [-2.429, 0.668, 16.613], [-16.727, 4.975, 17.838], [-16.705, 2.136, 17.866], [-6.691, 5.07, 18.011], [-6.713, 2.23, 18.052], [-14.02, 2.204, 18.292], [-14.073, 4.994, 18.253], [-19.045, 0.739, 18.301], [-4.02, 5.034, 18.426], [-19.045, 3.551, 18.326], [-9.033, 3.631, 18.385], [-9.027, 0.787, 18.401], [-4.027, 2.193, 18.412], [-11.374, 5.041, 18.706], [-1.306, 2.146, 18.763], [-11.352, 2.224, 18.686], [-1.328, 4.984, 18.746], [-5.629, 0.751, 20.222], [-15.654, 3.571, 20.088], [-5.627, 3.628, 20.223], [-15.645, 0.75, 20.074], [-17.969, 5.005, 20.46], [-7.953, 2.194, 20.585], [-2.92, 3.585, 20.559], [-12.966, 0.761, 20.483], [-2.922, 0.746, 20.562], [-12.966, 3.614, 20.487], [-17.958, 2.156, 20.483], [-7.953, 5.034, 20.568], [-0.216, 3.565, 20.886], [-10.282, 0.759, 20.89], [-0.218, 0.749, 20.878], [-10.28, 3.634, 20.898], [-4.549, 5.014, 22.336], [-14.57, 2.183, 22.257], [-4.545, 2.17, 22.36], [-14.566, 5.034, 22.287], [-1.837, 2.163, 22.708], [-11.883, 5.041, 22.696], [-16.884, 0.752, 22.645], [-6.88, 3.599, 22.743], [-1.838, 5.014, 22.705], [-11.883, 2.188, 22.697], [-16.884, 3.603, 22.645], [-6.882, 0.746, 22.744], [-19.202, 2.169, 23.058], [-9.2, 5.031, 23.114], [-19.198, 5.018, 23.07], [-9.192, 2.184, 23.136], [-3.463, 3.562, 24.51], [-13.48, 0.765, 24.508], [-3.463, 0.736, 24.516], [-13.483, 3.637, 24.498], [-15.815, 2.2, 24.804], [-5.8, 4.996, 24.882], [-0.753, 0.732, 24.862], [-10.793, 3.616, 24.908], [-0.752, 3.588, 24.864], [-10.794, 0.772, 24.912], [-15.807, 5.04, 24.835], [-5.799, 2.147, 24.893], [-18.117, 0.753, 25.209], [-8.1, 3.573, 25.303], [-18.12, 3.635, 25.204], [-8.114, 0.752, 25.322]]}, "structure_relaxed_in_r2scan": {"lattice_angstrom": [[0.0, 5.692, 0.0], [-20.059, 0.0, 0.0], [4.303, 0.047, 45.395]], "species": ["Pd", "Hf", "Hf", "Pd", "Pd", "Pd", "Pd", "Pd", "Hf", "Hf", "Pd", "Pd", "Pd", "Hf", "Hf", "Pd", "Pd", "Pd", "Pd", "Hf", "Hf", "Pd", "Pd", "Pd", "Pd", "Pd", "Pd", "Pd", "Pd", "Pd", "Pd", "Pd", "P", "P", "Al", "Al", "P", "Al", "P", "Pd", "P", "Pd", "Al", "Al", "In", "In", "In", "P", "P", "P", "In", "P", "In", "P", "P", "P", "P", "Al", "P", "Al", "P", "Al", "Al", "Al", "In", "In", "In", "In", "In", "P", "P", "P", "P", "P", "Al", "P", "Al", "P", "Al", "P", "Al", "P", "Al", "P", "In", "In", "In", "In", "In", "P", "P", "P", "P", "P", "Al", "P", "Al", "P", "Al", "P", "Al", "P", "Al", "P", "In", "In", "In", "In", "In", "P", "P", "P", "P", "P", "Al", "P", "Al", "P", "Al", "P", "Al", "P", "Al", "P", "In", "In", "In", "In", "In", "P", "P", "P", "P", "P", "Al", "P", "Al", "P", "Al", "P", "Al", "P", "Al", "P", "P", "P", "P", "P", "P", "In", "In", "In", "In", "In", "Al", "Al", "Al", "P", "Al", "Al", "P", "P", "P", "P", "P", "In", "P", "In", "P", "P", "P", "In", "In", "In", "Pd", "Al", "Al", "P", "P", "Pd", "Al", "P", "Al", "Al", "P", "P", "Pd", "Pd", "Pd", "Pd", "Pd", "Pd", "Hf", "Pd", "Pd", "Pd", "Pd", "Pd", "Hf", "Pd", "Pd", "Pd", "Pd", "Hf", "Hf", "Pd", "Pd", "Hf", "Pd", "Pd", "Pd", "Pd", "Pd", "Hf", "Pd", "Pd", "Hf", "Hf", "Pd", "Pd", "Pd", "Pd", "Hf", "Hf", "Pd", "Pd", "Pd", "Pd", "Pd", "Pd", "Pd", "Pd", "Pd", "Pd", "Pd", "Pd", "Hf", "Hf", "Pd", "Pd", "Pd", "Pd", "Hf", "Hf", "Pd", "Pd", "Hf", "Hf", "Pd", "Pd", "Pd", "Pd", "Pd", "Pd", "Hf", "Hf", "Pd", "Pd", "Pd", "Pd", "Pd", "Pd", "Pd", "Pd", "Pd", "Pd"], "cartesian_positions_angstrom": [[-6.719, 2.083, -18.803], [-6.681, 4.922, -18.714], [-16.751, 2.202, -18.682], [-16.718, 5.014, -18.732], [-9.072, 3.503, -18.387], [-9.074, 0.643, -18.374], [-19.073, 0.768, -18.403], [-19.079, 3.606, -18.402], [-3.992, 2.14, -18.374], [-14.028, 4.954, -18.26], [-3.991, 4.991, -18.385], [-14.062, 2.17, -18.324], [-1.32, 2.188, -18.024], [-1.332, 5.039, -17.931], [-11.379, 2.07, -17.862], [-11.367, 4.92, -17.832], [-15.64, 0.82, -16.565], [-5.58, 0.604, -16.561], [-5.625, 3.506, -16.583], [-7.881, 2.018, -16.366], [-18.005, 5.038, -16.349], [-7.949, 4.882, -16.264], [-18.027, 2.264, -16.212], [-15.628, 3.684, -16.203], [-2.947, 3.619, -16.19], [-2.953, 0.684, -16.121], [-12.966, 3.423, -16.043], [-13.012, 0.638, -16.026], [-0.277, 0.866, -15.826], [-10.227, 3.478, -15.756], [-0.26, 3.636, -15.81], [-10.264, 0.567, -15.708], [-14.48, 1.988, -14.714], [-1.945, 2.199, -14.631], [-4.554, 4.881, -14.545], [-11.85, 4.897, -14.373], [-6.276, 0.918, -14.247], [-15.922, 5.515, -14.252], [-18.058, 0.996, -14.115], [-4.421, 2.285, -14.195], [-9.496, 2.036, -14.041], [-7.273, 3.275, -14.096], [-19.839, 5.119, -13.935], [-8.352, 5.634, -13.874], [-14.077, 2.762, -12.253], [-17.972, 2.724, -12.182], [-2.094, 2.803, -12.119], [-16.003, 4.397, -12.138], [-3.921, 4.577, -12.1], [-12.126, 4.424, -12.058], [-5.844, 2.946, -11.889], [-8.077, 4.395, -11.876], [-10.136, 2.917, -11.786], [-20.049, 4.208, -11.844], [-14.069, 1.303, -10.138], [-18.011, 1.275, -10.073], [-1.976, 1.281, -10.078], [-16.036, 5.644, -10.087], [-5.99, 1.313, -9.997], [-12.101, 5.687, -10.034], [-10.072, 1.238, -9.947], [-3.98, 5.709, -10.024], [-20.017, 5.682, -9.998], [-8.002, 5.739, -9.962], [-14.063, 2.812, -8.071], [-18.036, 2.83, -8.055], [-1.986, 2.834, -8.056], [-10.051, 2.865, -7.998], [-5.998, 2.87, -7.998], [-16.039, 4.397, -8.043], [-12.072, 4.389, -8.03], [-3.988, 4.401, -8.025], [-20.042, 4.391, -8.0], [-8.022, 4.394, -7.998], [-16.047, 0.0, -6.018], [-18.053, 1.294, -6.018], [-12.035, 0.0, -6.018], [-14.041, 1.294, -6.018], [-8.024, 0.0, -6.018], [-10.03, 1.294, -6.018], [-4.012, 0.0, -6.018], [-6.018, 1.294, -6.018], [-20.059, 0.0, -6.018], [-2.006, 1.294, -6.018], [-18.053, 2.846, -4.012], [-14.041, 2.846, -4.012], [-10.03, 2.846, -4.012], [-6.018, 2.846, -4.012], [-2.006, 2.846, -4.012], [-16.047, 4.398, -4.012], [-12.035, 4.398, -4.012], [-8.024, 4.398, -4.012], [-4.012, 4.398, -4.012], [-20.059, 4.398, -4.012], [-16.047, 0.0, -2.006], [-18.053, 1.294, -2.006], [-12.035, 0.0, -2.006], [-14.041, 1.294, -2.006], [-8.024, 0.0, -2.006], [-10.03, 1.294, -2.006], [-4.012, 0.0, -2.006], [-6.018, 1.294, -2.006], [-20.059, 0.0, -2.006], [-2.006, 1.294, -2.006], [-18.053, 2.846, 0.0], [-14.041, 2.846, 0.0], [-10.03, 2.846, 0.0], [-6.018, 2.846, 0.0], [-2.006, 2.846, 0.0], [-16.047, 4.398, 0.0], [-12.035, 4.398, 0.0], [-8.024, 4.398, 0.0], [-4.012, 4.398, 0.0], [-20.059, 4.398, 0.0], [-16.047, 0.0, 2.006], [-18.053, 1.294, 2.006], [-12.035, 0.0, 2.006], [-14.041, 1.294, 2.006], [-8.024, 0.0, 2.006], [-10.03, 1.294, 2.006], [-4.012, 0.0, 2.006], [-6.018, 1.294, 2.006], [-20.059, 0.0, 2.006], [-2.006, 1.294, 2.006], [-18.053, 2.846, 4.012], [-14.041, 2.846, 4.012], [-10.03, 2.846, 4.012], [-6.018, 2.846, 4.012], [-2.006, 2.846, 4.012], [-16.047, 4.398, 4.012], [-12.035, 4.398, 4.012], [-8.024, 4.398, 4.012], [-4.012, 4.398, 4.012], [-20.059, 4.398, 4.012], [-16.047, 0.0, 6.018], [-18.053, 1.294, 6.018], [-12.035, 0.0, 6.018], [-14.041, 1.294, 6.018], [-8.024, 0.0, 6.018], [-10.03, 1.294, 6.018], [-4.012, 0.0, 6.018], [-6.018, 1.294, 6.018], [-20.059, 0.0, 6.018], [-2.006, 1.294, 6.018], [-8.043, 4.371, 7.981], [-0.01, 4.402, 8.004], [-4.003, 4.399, 8.023], [-16.01, 4.39, 8.03], [-12.042, 4.392, 8.04], [-18.039, 2.874, 7.999], [-2.014, 2.842, 8.042], [-6.019, 2.847, 8.035], [-10.047, 2.818, 8.058], [-14.021, 2.811, 8.073], [-8.059, 5.65, 9.979], [-0.033, 5.751, 9.969], [-3.982, 5.701, 10.029], [-18.013, 1.241, 9.944], [-15.984, 5.691, 10.033], [-12.037, 5.645, 10.081], [-6.029, 1.223, 9.988], [-10.059, 1.264, 10.073], [-2.014, 1.378, 10.121], [-14.01, 1.304, 10.144], [-8.017, 4.166, 11.818], [-17.955, 2.91, 11.785], [-19.985, 4.412, 11.888], [-5.917, 2.734, 12.014], [-15.968, 4.425, 12.055], [-4.12, 4.517, 12.087], [-12.064, 4.404, 12.135], [-1.994, 2.921, 12.213], [-10.101, 2.717, 12.188], [-14.001, 2.781, 12.251], [-5.491, 0.343, 13.448], [-7.997, 5.159, 13.904], [-19.632, 5.641, 13.865], [-18.548, 2.054, 14.039], [-9.901, 0.969, 14.095], [-3.516, 2.307, 14.29], [-12.095, 5.56, 14.224], [-1.73, 0.769, 14.266], [-16.245, 4.949, 14.358], [-3.543, 4.922, 14.672], [-6.076, 2.267, 14.654], [-13.583, 2.013, 14.714], [-17.826, 0.59, 15.698], [-17.865, 3.532, 15.731], [-7.766, 3.648, 15.836], [-7.759, 0.885, 15.869], [-15.083, 0.694, 16.022], [-15.124, 3.472, 16.036], [-0.211, 2.143, 16.106], [-12.457, 3.713, 16.192], [-10.078, 2.294, 16.185], [-5.104, 0.74, 16.248], [-5.08, 3.64, 16.254], [-0.133, 4.922, 16.188], [-10.058, 5.057, 16.314], [-2.415, 3.573, 16.619], [-12.448, 0.845, 16.536], [-2.455, 0.679, 16.62], [-16.735, 4.976, 17.818], [-16.724, 2.128, 17.859], [-6.711, 5.067, 17.982], [-6.723, 2.227, 18.062], [-14.027, 2.207, 18.308], [-14.069, 4.996, 18.243], [-19.049, 0.736, 18.276], [-4.043, 5.037, 18.436], [-19.048, 3.564, 18.314], [-9.028, 3.639, 18.393], [-9.034, 0.805, 18.397], [-4.024, 2.191, 18.417], [-11.38, 5.054, 18.704], [-1.295, 2.143, 18.768], [-11.351, 2.24, 18.663], [-1.336, 4.993, 18.733], [-5.643, 0.745, 20.224], [-15.659, 3.569, 20.089], [-5.636, 3.647, 20.224], [-15.65, 0.76, 20.074], [-17.982, 5.012, 20.46], [-7.954, 2.197, 20.587], [-2.929, 3.59, 20.558], [-12.969, 0.768, 20.482], [-2.932, 0.749, 20.563], [-12.972, 3.621, 20.487], [-17.968, 2.159, 20.462], [-7.965, 5.042, 20.567], [-0.227, 3.558, 20.877], [-10.293, 0.751, 20.887], [-0.226, 0.763, 20.876], [-10.292, 3.65, 20.887], [-4.568, 5.02, 22.324], [-14.585, 2.188, 22.245], [-4.556, 2.17, 22.345], [-14.579, 5.035, 22.281], [-1.848, 2.164, 22.703], [-11.894, 5.042, 22.693], [-16.894, 0.758, 22.63], [-6.892, 3.6, 22.739], [-1.848, 5.013, 22.698], [-11.896, 2.191, 22.69], [-16.897, 3.607, 22.636], [-6.898, 0.752, 22.746], [-19.213, 2.174, 23.056], [-9.211, 5.032, 23.106], [-19.204, 5.023, 23.073], [-9.205, 2.185, 23.137], [-3.482, 3.555, 24.504], [-13.499, 0.758, 24.497], [-3.482, 0.749, 24.502], [-13.5, 3.653, 24.496], [-15.843, 2.205, 24.798], [-5.815, 4.999, 24.874], [-0.773, 0.739, 24.849], [-10.816, 3.623, 24.895], [-0.775, 3.588, 24.854], [-10.817, 0.773, 24.902], [-15.826, 5.05, 24.818], [-5.82, 2.148, 24.887], [-18.138, 0.748, 25.194], [-8.126, 3.564, 25.29], [-18.142, 3.654, 25.195], [-8.136, 0.758, 25.308]]}}], "notes_on_the_results": {"notes": ["the search could add or remove atoms at the chemical potentials given, as if from a reservoir, and the interface energy includes what that gained; had the two crystals been their only source, with pure elements left over, the same cells would give 1.62 J/m², or less if those elements reacted in turn"]}, "run_times": ["structure search with the learned potential PET-MAD, 2 runs (263 to 266 atoms): 1,216 to 2,045 s each on 16 vCPUs (AMD EPYC).", "r²SCAN relaxation in our DFT code, 2 runs (263 to 266 atoms): 448 to 744 s each on 60 vCPUs (AMD EPYC).", "r²SCAN single point in our DFT code (263 atoms): 1,516 s on 60 vCPUs (AMD EPYC).", "r²SCAN single point in our DFT code (266 atoms): 745 s on 60 vCPUs (AMD EPYC)."]}